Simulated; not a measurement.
{"step": "AlCl2* → AlCl* + Cl*", "face": "Mo(321)", "about": "Part of a network of reactions for the thermal atomic layer deposition of Mo on itself. The slab was cut from the crystal at rev-vdW-DF2's lattice (a = 3.149 Å), and is 8.2 Å thick, with its lowest 45% of atoms held. It has narrow (110) terraces, between close-packed steps. In rev-vdW-DF2's tests of this slab with Cl, CO and an adatom, a finer k-mesh than the energies' moved an energy of adsorption by up to 0.02 eV (0.9%), a wider cell (where the site was the same) by 0.010 eV (0.5%), and more held layers by 0.007 eV (0.4%), where the percentages are of those energies' mean size.", "method": "Plane-wave PAW DFT in our DFT code. rev-vdW-DF2 made the structures and vibrations, from starts that learned potentials proposed, and r²SCAN+rVV10, optB88-vdW and RPBE are single points on those structures. optB88-vdW is close kin to rev-vdW-DF2, so their agreement shows little, and RPBE has no dispersion, so it binds large fragments too weakly. A star marks what is adsorbed. Each fragment is alone in its cell on a clean face, where a film that grows is crowded and rough. Energies are electronic, with no zero-point energy unless they say so. The slab is Mo66, with its lowest 30 atoms held, in a cell of 1.11 nm² by 25 Å, with a dipole correction. Its k-mesh is 2×2 shifted for structures and 3×3 for energies, which are extrapolated from a Gaussian smearing of 0.2 eV. Each energy had a search for lower electronic states. rev-vdW-DF2's also tested for a magnet, and the other methods have spin only where it found one. Wavenumbers are with the slab held still, so by the reduced mass the stretch of a bond to one of its atoms is too low, by up to about half where that atom is much the lighter. Reactants and products are each at their lowest found, and apart, from runs that aren't among those timed here. Atoms count as bonded within 1.22 times the sum of their covalent radii plus 0.1 Å, and hollows of different stacking aren't told apart.", "search": "The learned potential PET-MAD began 18 scans and 40 guesses with the bonds half made, and refined the lowest, which it also tried at 24 other places. Another learned potential climbed from 32 copies of the lowest tops. DFT tried 4 of the lowest paths, and a lower one may exist. Moves between sites and conformers are taken to be faster than the step. One calculator jumped between all these structures, which is the likely cause of any warning on its trajectory's energy.", "known_errors": ["Against 15 barriers of small molecules on Ru, Rh, Ir and NiAl, derived from measurements (three are those of functionals that match molecular beams, one of them RPBE), the mean absolute error was 0.41 eV (46% of the mean size) in rev-vdW-DF2, 0.50 (55%) in r²SCAN+rVV10, 0.35 (39%) in optB88-vdW and 0.16 (18%) in RPBE. On average rev-vdW-DF2 put the 7 from the gas 0.56 eV (77%) too low, the 5 splittings on the surface 0.29 eV (31%) too low and the 3 recombinations 0.28 eV (22%) too high. In rev-vdW-DF2, 29 differences between them of over 0.2 eV (0.87 on average) were 58% off, and 86% had the right sign. So rev-vdW-DF2 missed our pass mark (0.2 eV and 25%, with differences under 50% off and 85% right in sign). RPBE met it. Trends between faces are barely tested. No measured case had a halogen, a precursor or a large ligand, or was on Mo or a silicide.", "In all 26 whole reactions that were checked against tabulated enthalpies (of metal halides, carbonyls and RuO₄), all four methods put the way from the gaseous precursor to the film too far uphill, by a mean 1.6 to 1.9 eV a molecule (47% to 57% of the mean size). Their spread doesn't show this error, and how it's shared among the steps is unknown.", "A random 162 steps were searched again on PET-MAD alone, about three times as hard and from another seed. In rev-vdW-DF2 its top was over 0.1 eV lower (about 14% of a typical barrier) in 24, and that much higher in 11. Only 10 of the lower ones were converged saddles that lead to the products, and those were at most 0.5 eV lower.", "As a test of the program alone, VASP made r²SCAN+rVV10 single points on the same structures for 1099 steps of smaller fragments without spin. Its barriers differed from our DFT code's by a mean 0.004 eV (0.6% of their mean size), and by at most 0.03."], "outcome": "The top is a saddle that was converged on DFT's forces, with a negative curvature along its mode. DFT relaxations from its two sides gave the structures before and after it. Those could stop at 0.05 eV/Å, so either may be a shelf and no true minimum.", "top_above_the_reactants_eV": {"rev-vdW-DF2": 0.12, "r²SCAN+rVV10": 0.1, "optB88-vdW": 0.13, "RPBE": 0.09, "range": "0.04 eV, 36% of their mean size (0.03 eV without RPBE)"}, "reaction_energy_eV": {"rev-vdW-DF2": -0.83, "r²SCAN+rVV10": -0.92, "optB88-vdW": -0.81, "RPBE": -0.88, "range": "0.11 eV, 13% of their mean size (0.11 eV without RPBE)", "signs": "agree"}, "rates": {"about": "By transition-state theory, at kT/h over the highest in free energy of the top and the two sides, with no tunnelling, diffusion or count of equivalent paths. Where two fragments meet, a constant is per site, and is to be multiplied by both coverages. The adsorbate's atoms vibrate harmonically on a rigid slab, with imaginary modes and those under 50 cm⁻¹ raised to that, which understates the entropy of what is loosely bound.", "°C": [200, 300, 400], "forward": {"rev-vdW-DF2_zero_point_change_to_the_top_eV": -0.01, "rev-vdW-DF2_prefactor_over_the_top_at_300_°C_per_s": "3.6e+12", "log10_rate_constant_per_s": {"rev-vdW-DF2": [11.3, 11.5, 11.7], "r²SCAN+rVV10": [11.5, 11.7, 11.9], "optB88-vdW": [11.2, 11.5, 11.6], "RPBE": [11.7, 11.9, 12.0], "range": [0.5, 0.4, 0.4], "range_without_RPBE": [0.3, 0.2, 0.3]}}, "backward": {"rev-vdW-DF2_zero_point_change_to_the_top_eV": -0.01, "rev-vdW-DF2_prefactor_over_the_top_at_300_°C_per_s": "5.8e+12", "log10_rate_constant_per_s": {"rev-vdW-DF2": [2.7, 4.4, 5.7], "r²SCAN+rVV10": [2.0, 3.9, 5.2], "optB88-vdW": [2.8, 4.5, 5.8], "RPBE": [2.6, 4.4, 5.6], "range": [0.8, 0.6, 0.6], "range_without_RPBE": [0.8, 0.6, 0.6]}}}, "in_rev-vdW-DF2": {"apart": {"AlCl2*": "Al to 6 Mo; Cl to 2 Mo; Cl to 1 Mo", "AlCl*": "Al to 6 Mo; Cl to 2 Mo", "Cl*": "Cl to 2 Mo"}, "along_the_path": {"before": {"eV_against_the_top_on_the_structures_mesh": -0.09, "parting_Al1–Cl3_Å": 2.2, "bonded": "Al to 6 Mo; Cl to 2 Mo; Cl to 1 Mo"}, "top": {"eV_against_the_top_on_the_structures_mesh": 0.0, "parting_Al1–Cl3_Å": 2.46, "bonded": "Al to 6 Mo; Cl to 1 Mo; Cl to 2 Mo"}, "after": {"eV_against_the_top_on_the_structures_mesh": -0.96, "parting_Al1–Cl3_Å": 4.92, "bonded": "Al to 6 Mo; Cl to 2 Mo (×2)"}}, "at_the_top": {"bonds_to_the_slab_Å": {"Al1–Mo(s)": [2.56, 2.65, 2.81, 2.96, 3.09, 3.21], "Cl2–Mo(s)": [2.61], "Cl3–Mo(s)": [2.63, 2.83]}, "own_bonds_Å": {"Al1–Cl2": 2.26, "Al1–Cl3": 2.46}, "bader_charge_e": -0.28, "bader_charges_e": {"Al1": 1.22, "Cl2": -0.77, "Cl3": -0.73}, "work_function_eV": {"clean": 4.45, "with_it": 4.53}, "d_band_centre_of_the_bonded_atoms_when_clean_eV": -0.19, "largest_move_of_a_slab_atom_Å": 0.14, "wavenumbers_cm-1": "37i 48 72 119 142 168 193 285 402", "structure_Å": "Al1 0.00 0.00 0.84; Cl2 -0.66 -1.44 2.46; Cl3 1.87 1.23 1.86; Mo(s) 0.99 -1.68 -1.39; Mo(s) -1.04 0.21 -1.49; Mo(s) -0.10 2.65 -0.75; Mo(s) 2.02 0.73 -0.72; Mo(s) -0.98 -2.52 0.10; Mo(s) -3.04 -0.57 -0.01; Mo(s) 2.87 3.15 0.04"}}, "run_times": ["a search for a fragment's poses with the learned potential PET-MAD (69 atoms): 510 s on 16 vCPUs (Intel Xeon).", "a search for a step's saddles with the learned potential PET-MAD (69 atoms): 327 s on 16 vCPUs (Intel Xeon).", "rev-vdW-DF2 search for a saddle and its ends in our DFT code, with the learned potential PET-MAD choosing the steps, 2 runs (69 atoms): 592 to 748 s each on 16 vCPUs (AMD EPYC, Intel Xeon).", "rev-vdW-DF2 relaxation of a slab in our DFT code (66 atoms): 29 s on 16 vCPUs (AMD EPYC).", "rev-vdW-DF2 single point on a slab in our DFT code, with a search for lower electronic states, 3 runs (66 to 69 atoms): 16 to 300 s each on 16 vCPUs (AMD EPYC).", "r²SCAN+rVV10 single point on a slab in our DFT code, with a search for lower electronic states, 2 runs (66 to 69 atoms): 117 to 618 s each on 16 vCPUs (AMD EPYC, Intel Xeon).", "optB88-vdW single point on a slab in our DFT code, with a search for lower electronic states, 2 runs (66 to 69 atoms): 36 to 133 s each on 16 vCPUs (AMD EPYC, Intel Xeon).", "RPBE single point on a slab in our DFT code, with a search for lower electronic states, 2 runs (66 to 69 atoms): 34 to 77 s each on 16 vCPUs (AMD EPYC, Intel Xeon).", "searches for saddles and their ends with a learned potential, and not DFT (69 atoms): 14 s on one shared H100.", "rev-vdW-DF2 force constants of an adsorbate by finite differences in our DFT code (69 atoms): 257 s on 16 vCPUs (AMD EPYC)."]}